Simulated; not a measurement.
{"formula": "BiB3O6", "space_group": "Pca2_1", "property": "spontaneous polarisation and its reversal", "method": {"name": "r²SCAN, by the Berry phase along a path from a relaxed non-polar structure, at 0 K", "program": "The DFT code, with our own scripts for that structure, the path, the branch and the barrier", "known_error": "No measurement tests this route's polarisation, but those of 22 ferroelectric phases were typically 28% from the measured ones in our tests."}, "notes": ["The polarisation by this route is the change from the reference, a non-polar structure halfway to the reversed crystal, on the one branch that the Berry phase follows over 8 points of a path from there to the crystal, which are interpolated and not relaxed. It is the charge that this route carries, and one that moves other atoms, or turns whole molecules, can give another size or the opposite sign.", "The reference was relaxed with its symmetry held, and is given with its own axes, origin and order of sites.", "Where a cation has a lone pair, as Pb, Bi and Sn can, r²SCAN can greatly overstate the polar distortion, as it did in PbTiO₃ and Sn₂P₂S₆.", "Spin–orbit coupling, which the path leaves out, may narrow the gap along it, and if it closes the gap the polarisation doesn't hold.", "The remaining notes are on the crystal's structure and ground state.", "With spin–orbit coupling a gap in r²SCAN is usually too narrow, so it needn't be nearer the real one than the gap without."], "caution": "Some of these results are doubtful; see the notes after them.", "values": {"spontaneous_polarisation_μC_per_cm2": null, "switching_barrier_upper_bound_meV_per_atom": 159, "polar_well_depth_upper_bound_meV_per_atom": 145, "ideal_switching_field_upper_bound_MV_per_cm": null, "polarisation_by_this_route_μC_per_cm2": 7.9, "its_components_along_the_axes_μC_per_cm2": {"c": -7.9}, "quanta_between_branches_μC_per_cm2": {"c": 19.5}, "shifts_along_the_polarisation_Å": {"Bi": 0.17, "B1": -0.18, "B2": -0.06, "B3": 0.04, "O1": 0.3, "O2": -0.38, "O3": 0.26, "O4": -0.52, "O5": 0.01, "O6": 0.34}, "reference_band_gap_eV": 1.66, "reference_energy_above_the_crystal_meV_per_atom": 152, "reference_structure": {"space_group": "Pbcm", "cell": {"a": 4.659, "b": 19.879, "c": 4.659}, "sites": [["Bi", "4d", 0.142, 0.1805, 0.25], ["B", "4d", 0.2745, 0.0322, 0.25], ["B", "4d", 0.3787, 0.7905, 0.25], ["B", "4d", 0.3972, 0.4237, 0.25], ["O", "4c", 0.4881, 0.25, 0], ["O", "4d", 0.0714, 0.7876, 0.25], ["O", "4d", 0.3685, 0.9692, 0.25], ["O", "4d", 0.4938, 0.3537, 0.25], ["O", "8e", 0.2138, 0.0694, 0.0068]]}}, "structure": {"cell": {"a": 18.464, "b": 4.461, "c": 4.288}, "sites": [["Bi", "4a", 0.1622, 0.1548, 0], ["B", "4a", 0.0016, 0.8245, 0.0808], ["B", "4a", 0.0723, 0.6717, 0.5529], ["B", "4a", 0.2128, 0.634, 0.5298], ["O", "4a", 0.0181, 0.8722, 0.7263], ["O", "4a", 0.0602, 0.3617, 0.628], ["O", "4a", 0.0679, 0.7365, 0.2231], ["O", "4a", 0.1458, 0.7572, 0.6621], ["O", "4a", 0.2116, 0.3093, 0.5374], ["O", "4a", 0.2244, 0.7466, 0.2114]], "relaxed_in": "r²SCAN", "starting_structure": "a calculated one from the Materials Project"}, "ground_state": {"method": "r²SCAN", "program": "dft", "energy_above_hull_meV_per_atom": 0, "magnetic_order": "none"}, "notes_on_the_results": {"notes": ["The polarisation is given as this route's and not as the crystal's, since the route breaks covalent bonds of B and O, and so doesn't show that a field could reverse the crystal.", "The shifts of the crystal's sites run from the reference to the crystal, and are measured from the mean of the O atoms. The largest shift in any direction is 1.38 Å, of Bi.", "The path has a hump, 46% of the way from the crystal to the reference. It may be far smaller or absent on a better path, and another route could be easier. Without the hump, the barrier would be the reference's own height.", "No switching field is given, since that needs a clear barrier, and a polarisation that is sizeable and grows steadily all along the path.", "The path has a gap at every point that was calculated.", "Another reference, in space group Pbcm, lies 145 meV per atom above the crystal, so the polar well is at most that deep. Its unrelaxed path's barrier is 173 meV per atom. By that route the polarisation would be 125 μC/cm² along −c, since other atoms end in other places, and so more or less charge is carried across the crystal.", "Another reference, in space group P2/c, lies 178 meV per atom above the crystal. Its unrelaxed path's barrier is 320 meV per atom. By that route the polarisation would be 31.0 μC/cm² along +c, since other atoms end in other places, and so more or less charge is carried across the crystal.", "Another reference, in space group Pbcn, lies 362 meV per atom above the crystal. Its unrelaxed path's barrier is 387 meV per atom. It gives the same polarisation.", "The search went on to far references, which take a large shear, or a shift of over 1.2 Å for some atom or 0.56 Å as a root mean square. Their paths' values are printed only for comparison, since a real crystal may well not switch by so long a route.", "A far one, in space group P-1, lies 319 meV per atom above the crystal. It gives no firm polarisation, since on the way to it the gap closes, or falls under 0.15 eV, in r²SCAN (whose gaps are usually too narrow). Followed across the little gap that is left, its path gives a polarisation of 11.6 μC/cm² along +c and a barrier of at most 1065 meV per atom, which are too unsure to be given as values.", "Of five far references that were found, DFT was given only the nearest two.", "The remaining notes are on the crystal's structure and ground state.", "Without spin–orbit coupling, a wide gap in r²SCAN of an oxide of Bi is typically within about 10% of the measured edge of absorption."]}, "run_times": {"this_property": ["r²SCAN relaxation, 16 runs (40 atoms): from 7 s (24 k-points, 2 steps) to 66 s (30 k-points, 26 steps) on 16 vCPUs (AMD EPYC), summing to 5.6 min.", "r²SCAN single point, 5 runs (40 atoms): from 13 s (80 k-points) to 23 s (112 k-points) on 16 vCPUs (AMD EPYC), summing to 84 s.", "r²SCAN single point with band energies, 12 runs (40 atoms): from 11 s (30 k-points, bands at 15 k-points) to 42 s (25 k-points, bands at 61 k-points) on 16 vCPUs, summing to 3.5 min.", "r²SCAN single point with Berry-phase polarisation, 70 runs (40 atoms): from 61 s (72 k-points) to 3.1 min (98 k-points) on 16 vCPUs (AMD EPYC), summing to 2.2 h.", "The learned potential PET-OMat, screening of polarisation-switching paths (40 atoms, 5 paths): 5.3 min on 4 vCPUs (AMD EPYC).", "Together these used 39 vCPU-hours."]}}